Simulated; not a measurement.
{"formula": "C15H17NO2", "space_group": "P-1", "property": "refractive index and optical absorption", "method": {"name": "r²SCAN+rVV10 by independent particles, moved to HSE06's gap, without excitons, local fields, phonons or spin–orbit coupling", "program": "dft", "known_error": "In our tests on three crystals of molecules or rare-gas atoms the refractive index was 6 to 9% too high, partly because their relaxed cells are denser than the measured ones."}, "notes": ["Local fields, which are strong in a molecule or a molecular ion, would lower the index most along its bonds, and can halve the birefringence, though they hardly changed a carbonate's.", "The onsets rest on HSE06's gap, which is too narrow in such crystals, and leave out excitons, which lower a real edge and so take back much of that error, or reverse it. In our two tests, that gap lay 0.3 and 0.4 eV above the measured edge of absorption.", "Coordinates of k are in the reciprocal axes of the conventional cell.", "The remaining notes are on the crystal's structure and ground state.", "In a crystal of molecules, the gap in r²SCAN+rVV10 was typically 35 to 45% narrower than by G₀W₀ in our tests."], "structure": {"cell": {"a": 7.172, "b": 7.13, "c": 13.165, "alpha": 92.18, "beta": 90.79, "gamma": 117.46}, "sites": [["C", "2i", 0.0529, 0.2329, 0.4127], ["C", "2i", 0.0999, 0.4875, 0.639], ["C", "2i", 0.1634, 0.83, 0.5723], ["C", "2i", 0.1808, 0.4254, 0.3757], ["C", "2i", 0.1841, 0.3394, 0.6674], ["C", "2i", 0.2161, 0.8776, 0.8816], ["C", "2i", 0.2207, 0.9982, 0.0648], ["C", "2i", 0.2244, 0.8501, 0.9935], ["C", "2i", 0.2295, 0.9718, 0.1687], ["C", "2i", 0.2331, 0.6795, 0.6007], ["C", "2i", 0.2386, 0.6753, 0.0296], ["C", "2i", 0.2418, 0.7959, 0.2039], ["C", "2i", 0.2463, 0.6478, 0.133], ["C", "2i", 0.2596, 0.7718, 0.316], ["C", "2i", 0.301, 0.4009, 0.7712], ["H", "2i", 0.0603, 0.1765, 0.6668], ["H", "2i", 0.1382, 0.9732, 0.8644], ["H", "2i", 0.1216, 0.134, 0.4373], ["H", "2i", 0.1925, 0.382, 0.8319], ["H", "2i", 0.2094, 0.1352, 0.0384], ["H", "2i", 0.1339, 0.725, 0.8394], ["H", "2i", 0.2257, 0.0882, 0.2233], ["H", "2i", 0.2402, 0.8934, 0.36], ["H", "2i", 0.2419, 0.5583, 0.9756], ["H", "2i", 0.2553, 0.5094, 0.159], ["H", "2i", 0.2907, 0.3421, 0.6084], ["H", "2i", 0.3476, 0.4794, 0.3681], ["H", "2i", 0.375, -0.0431, 0.8528], ["H", "2i", 0.3739, 0.2994, 0.7859], ["H", "2i", 0.4156, 0.7921, 0.3378], ["H", "2i", 0.4234, 0.5654, 0.7745], ["H", "2i", 0.503, 0.8479, 0.5443], ["O", "2i", 0.2901, 0.0028, 0.5351], ["O", "2i", 0.4352, 0.7247, 0.5871], ["N", "2i", 0.1084, 0.563, 0.3501]], "relaxed_in": "r²SCAN+rVV10", "starting_structure": "a measured one from the Crystallography Open Database"}, "values": {"refractive_index_at_long_wavelengths": 1.77, "electronic_permittivity": 3.13, "refractive_index_at_589_nm": 1.82, "refractive_index_at_589_nm_by_polarisation": {"at 46° from c": 1.7, "at 29° from a": 1.77, "at 35° from b": 1.98}, "birefringence_at_long_wavelengths": 0.243, "birefringence_at_589_nm": 0.284, "abbe_number": 21, "onset_of_direct_absorption_at_1_per_μm_eV": 4.28, "onset_above_band_gap_eV": 0.0, "onset_of_direct_absorption_at_10_per_μm_eV": 4.28, "direct_absorption_at_589_nm_per_μm": 0, "efficiency_of_an_ideal_solar_cell_0.5_μm_thick_by_direct_absorption_percent": 0.0}, "ground_state": {"method": "r²SCAN+rVV10", "program": "dft", "energy_above_hull_meV_per_atom": 147, "magnetic_order": "none"}, "notes_on_the_results": {"notes": ["Every transition is moved up by 0.82 eV, which makes the least direct gap 4.28 eV, as in HSE06. That is also its band gap.", "The transition across r²SCAN+rVV10's least direct gap, at the zone-boundary point k = (0.5, 0, 0), is allowed: its Kane energy 2|p|²/m is 1.02 eV, as a mean over polarisations.", "Some polarisation reaches 1 per μm at 4.28 eV, and at 4.52 eV all of them do, a spread of 0.24 eV. The first polarisation lies at 31° from b and the last at 27° from c, 87° apart.", "Up to 11 eV, the mean ε₂, smoothed by 0.1 eV, has peaks of 2.6 at 4.6 eV and 4.7 at 5.7 eV.", "The remaining notes are on the crystal's structure and ground state.", "Its volume ends 6% smaller than in the measured structure from which it began. The calculation leaves out thermal and zero-point expansion."]}, "run_times": {"this_property": ["HSE06 single point with band energies (70 atoms, 12 k-points, bands at 6 k-points): 23 s on 16 vCPUs (AMD EPYC).", "r²SCAN+rVV10 single point with independent-particle optics (70 atoms, 32 k-points, 16-point k-mesh for the optics, 249 bands, k·p interpolation between the k-points): 39 s on 16 vCPUs (Intel Xeon).", "r²SCAN+rVV10 single point with independent-particle optics (70 atoms, 32 k-points, 1 k-point for the optics, 94 empty bands): 26 s on 16 vCPUs (AMD EPYC).", "Together these used 23 vCPU-minutes."]}}